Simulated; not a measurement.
{"property": "adsorption energy", "adsorbate": "SiH2I2", "adsorbate_name": "diiodosilane", "adsorbate_formula": "H2I2Si", "surface": "θ-TaN(0001), with a full layer of NH in the places of the next N", "series": ["Adsorption of SiH2I2 on NHx-ended nitrides, changing the nitride"], "definition": "The energy of the slab with one adsorbate, less those of the relaxed clean slab and the free adsorbate, so that a negative one means binding. It has no zero-point, thermal or spin–orbit term.", "method": "Plane-wave PAW DFT, with a dipole correction and Gaussian smearing of 0.2 eV, extrapolated to none. r²SCAN+rVV10 relaxed the slabs at a cutoff of 570 eV with a shifted 2×2 mesh, and their energies are single points with a shifted 3×3 mesh. rev-vdW-DF2 and vdW-DF2 each relaxed the lowest structure and its references again, with no search of its own (so a looser form may be lower in it) and with the slab scaled to its own lattice, at 510 eV (570 for vdW-DF2). The free adsorbate is in a box, at Γ with 0.01 eV of smearing. The DFT code's cutoffs are the middle of a smooth edge, and its single points have its search for lower electronic states. The slab's runs have no spin.", "slab": "The slab was cut from the bulk crystal, with 7 atomic layers, and Ta outermost on both sides. The lowest 3 are held at the bulk's places. Its cell has 48 Ta, 48 N and 12 H, and one adsorbate on one side, which is 1.12 per nm².", "search": "The learned potential PET-MAD with D3 and another learned potential proposed poses from 208 starts and 48 further moves. DFT took a few steps in 12 trials, and went on to relax 6. The search was for the whole molecule, and didn't look for its reactions, whose products may lie much lower. Starts were put in contact, so a barrier may lie between the gas and a structure here.", "known_errors": "This sort of face wasn't checked against measurements. On others r²SCAN+rVV10 mostly bound small adsorbates too strongly, with mean errors of 23% for atoms, radicals and CO on bare metals, 31% for other molecules there and 41% on bare conducting compounds. Against the RPA on its own structures, on Cu, Ru, Mo and TiN, r²SCAN+rVV10 bound molecules more strongly by 0.42 eV on average (44%, in 38 cases), and atoms and radicals by 0.45 eV (12%, in 17). rev-vdW-DF2 did so by 21% and 13%. In 70 random cases, two searches that were at least as thorough as this one differed by over 0.05 eV in five (by up to 1.2 eV, or about 50%), and in a sixth only one of them found a minimum with the molecule whole. So a lower structure is missed in a few per cent or more. In 25 cases, 1.3 to 2 times the area moved the energy by 0.02 eV on average (1%), and 0.19 at most. On ten metallic faces two more held layers moved CO's and O's energies by 0.06 eV on average (2%), and by 0.13 at most.", "notes": ["θ-TaN has the structure of WC, and isn't the usual hexagonal phase, ε. Barrier films are mostly cubic or amorphous. The full, ordered layer is an idealised ending."], "adsorption_energy_eV": {"r²SCAN+rVV10": -0.49, "rev-vdW-DF2": -0.44, "vdW-DF2": -0.46}, "agreement": "The 3 functionals agree on the sign. They span 0.05 eV, or 10% of r²SCAN+rVV10's value.", "lower_product_from_another_start": {"about": "So in r²SCAN+rVV10 the whole adsorbate is at best metastable. The barrier to this wasn't calculated and may be high, and other products may lie lower.", "binding": "It is split into H2ISi (bonded to the surface's N) and I (with no bond to the surface). Within the adsorbate 1 I–Si bond opened. Within the slab 1 Ta–H bond formed.", "energy_from_the_same_zero_eV": {"r²SCAN+rVV10": -0.72, "rev-vdW-DF2": -0.56, "vdW-DF2": -0.28}}, "in_r²SCAN+rVV10": {"geometry": {"about": "A bond here is a distance within 0.4 Å of the sum of two covalent radii, or 0.3 Å with H.", "binding": "No atom of it is within bonding distance of the surface, and it has no ordinary hydrogen bond.", "pair_that_comes_nearest_to_a_bond_ang": {"adsorbate I to surface H": 2.98}, "height_of_its_lowest_I_over_the_outermost_N_ang": 3.66, "its_most_changed_bonds_free_and_adsorbed_ang": {"I–Si": [[2.435, 2.444], [2.435, 2.441]], "Si–H": [[1.475, 1.478], [1.475, 1.477]]}, "largest_move_in_the_slab_but_for_H_ang": {"N": 0.01}, "shortest_distance_to_its_periodic_images_ang": 6.4}, "parts_of_the_energy_eV": {"straining_the_slab": 0.01, "straining_the_adsorbate": 0.0, "between_its_periodic_images_without_the_slab": -0.01, "joining_the_two_in_those_shapes": -0.49}, "rVV10's_term_within_the_whole_eV": -0.38, "bader_charges_e": {"net_on_the_adsorbate's_atoms": 0.02}, "dipole_of_the_free_adsorbate_debye": 0.78, "work_function_clean_and_covered_eV": [2.97, 3.04], "vibrations": {"about": "Harmonic and unscaled. The slab is fixed. Modes against the surface are rough, and those under 100 cm⁻¹ aren't listed.", "free_per_cm": [2261, 2242, 929, 792, 664, 497, 395, 326], "adsorbed_per_cm": [2253, 2226, 913, 782, 663, 494, 386, 320], "change_of_zero_point_energy_on_adsorption_eV": 0.01}, "other_relaxed_structures": [{"binding": "No atom of it is within bonding distance of the surface, and it has no ordinary hydrogen bond.", "energy_from_the_same_zero_eV": -0.42}], "structure": {"about": "In Å, from the slab's nearest atom, with z along the outward normal.", "cell_ang": [[10.15, 0.0, 0.0], [-5.075, 8.79, 0.0], [0.0, 0.0, 32.0]], "adsorbate": ["Si -1.12 0.66 2.70", "H -0.89 1.41 3.96", "H -0.86 1.48 1.50", "I -3.46 -0.04 2.66", "I 0.41 -1.24 2.67"], "nearest_atoms_of_the_slab": ["H 0.00 0.00 0.00", "H -0.03 3.00 0.01", "H -2.64 1.51 0.01", "N -0.05 0.03 -1.01", "N -0.05 2.97 -1.00", "N -2.60 1.50 -1.00", "H -2.60 -1.43 0.01", "H -5.12 0.05 0.01", "H -0.06 -2.88 0.01", "H 2.48 -1.41 0.01", "H 2.49 1.50 0.01", "Ta -0.90 1.50 -2.23", "H -2.59 4.44 0.01"]}}, "as_the_other_functionals_relaxed_it": {"rev-vdW-DF2": {"lattice_longer_by_percent": 0.3, "distance_from_its_I_to_H_ang": 3.01}, "vdW-DF2": {"lattice_longer_by_percent": 2.7, "distance_from_its_I_to_H_ang": 3.11}}, "orbital_levels_from_the_vacuum_eV": {"about": "An empty level within 1.2 eV of the vacuum is left out.", "r²SCAN+rVV10": {"free_adsorbate": {"highest_filled": -6.93, "lowest_empty": -2.03}}}, "runs_below": "They are those on the slab with its adsorbate, and any that ran out of memory. The references' had like inputs, and are left out with their warnings. The first steps were stopped after six on purpose, which the DFT code can call a failure.", "run_times": ["relaxations with a learned potential, and not DFT (113 atoms): 13 s on one shared H100.", "search for poses with the learned potential PET-MAD-S 1.6.0 and D3 (113 atoms): 1,289 s on 16 vCPUs (AMD EPYC).", "r²SCAN+rVV10 first steps from several poses in the DFT code, 4 runs (113 atoms): 966 to 3,245 s each on 8 vCPUs (Intel Xeon).", "r²SCAN+rVV10 relaxation, 3 runs (113 atoms): 182 to 781 s each on 8 vCPUs (AMD EPYC, Intel Xeon).", "r²SCAN+rVV10 forces at displaced structures, for vibrations, in the DFT code (113 atoms): 3,387 s on 8 vCPUs (AMD EPYC).", "run in the DFT code that needed more memory, 2 runs: 1,282 to 1,461 s each on 8 vCPUs (AMD EPYC, Intel Xeon).", "r²SCAN+rVV10 single point (113 atoms): 872 s on 16 vCPUs (Intel Xeon).", "r²SCAN+rVV10 single point, 4 runs (113 atoms): 797 to 1,538 s each on 8 vCPUs (AMD EPYC, Intel Xeon).", "rev-vdW-DF2 relaxation, 2 runs (113 atoms): 243 to 458 s each on 8 vCPUs (Intel Xeon).", "rev-vdW-DF2 single point, 2 runs (113 atoms): 198 to 235 s each on 8 vCPUs (Intel Xeon).", "vdW-DF2 relaxation, 2 runs (113 atoms): 522 to 638 s each on 8 vCPUs (Intel Xeon).", "vdW-DF2 single point, 2 runs (113 atoms): 308 to 349 s each on 8 vCPUs (Intel Xeon)."]}